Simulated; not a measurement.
{"material": "amorphous SiO₂/largely crystalline HfO₂ with an oxide layer of 75% Mo and 25% V", "family": "dipole layers between amorphous silica and largely crystalline hafnia", "design": {"dopant": "V", "codopant": "Mo", "share": 75}, "added_cations_1e14_per_cm2": {"Mo": 5.44, "V": 1.81}, "method": "Learned potentials made this structure. NEP89 quenched the two films, and PET-MAD relaxed them, and then, with every mass set to 25 u, melted the middle of the stack at 5000 K, held it at 3200 K for 4.5 ps, cooled it to 1400 K in 9 ps and then to 100 K, and relaxed it. r²SCAN at 500 eV (PAW, Γ point, dipole correction) then relaxed it for up to 12 steps, towards 0.12 eV/Å. Atoms tagged 0 stayed where the potentials put them, and those tagged 2 moved as one body. The undoped stacks' and crystalline oxides' values were calculated beforehand in the DFT code, with the same PAW files. A threshold shift is the vacuum step of a blank, which is the same stack with a layer of HfO₂, less this stack's.", "check_against_measurements": "This method missed its check: for six elements, differences between mean shifts were 0.32 V off, where 0.25 was allowed and predicting no change gives 0.44. That supports a large change's direction, and not its size. The other quantities are unchecked. No measured shift was compared for Mo. No measured shift was compared for V.", "limits": "There is no silicon channel, gate metal or fixed charge, and the layer was put at the interface by hand. The potentials have no explicit long-range electrostatics. PET-MAD's energies favour large dipoles more than r²SCAN's do, so it probably exaggerates differences between layers. The slab's free faces can set its gap. The melt's height is fixed by an assumed volume for each oxide, which the added thickness mostly repeats.", "note": "This is one small glass. Its step scatters from glass to glass by 0.6 to 1.2 V, depending on the layer, so only the mean of many is a prediction. A state's shares are as the DFT code divides it among the atoms, and another division would give other shares.", "zero_of_the_shifts": "The blank only adds HfO₂ to HfO₂, which should shift nothing, yet its vacuum step lies 0.26 ± 0.05 V from that of the stack with no layer, for an unknown cause. So the zero of these shifts is unsure by about that much, and those from the blank were mostly more negative than the measured ones. This layer's mean shift is negative from the blank and positive from the stack with no layer, so the calculation doesn't show which way it moves a threshold.", "threshold_shift_of_all_cells_V": {"mean": -0.216, "standard_error": 0.086, "cells": 121, "mean_from_the_stack_with_no_layer": 0.033}, "r2SCAN": {"vacuum_step_hafnia_less_silica_eV": -1.494, "slab_gap_eV": 2.687, "highest_filled_state_shares": {"O": 0.93, "Si": 0.0, "Hf": 0.05, "Mo": 0.01, "V": 0.0}, "lowest_empty_state_shares": {"O": 0.37, "Si": 0.0, "Hf": 0.05, "Mo": 0.58, "V": 0.0}, "threshold_shift_V": 0.199, "largest_force_left_eV_per_angstrom": 0.088, "dopants": {"Mo": {"effective_coordination_number": 4.02, "oxygen_bond_angstrom": 1.789, "share_of_its_oxygens_on_Si": 0.2, "share_of_its_oxygens_on_Hf": 0.48}, "V": {"effective_coordination_number": 3.74, "oxygen_bond_angstrom": 1.696, "share_of_its_oxygens_on_Si": 0.25, "share_of_its_oxygens_on_Hf": 0.25}}, "Si_O_Si_bridges": 45, "oxygens_on_one_Si": 7, "O_O_bonds": 0}, "structure_from_the_learned_potentials": {"cell_angstrom": [10.5, 10.5, 31.0], "elements": "O O Si O O O O Si O O O Si O O O Si O Si Si O O O O O O O Si O Si Si O O O Si O O Si O Si O Si O O O O Si O O Si O Si O O O O Si O O Si O O Si Si O O Si Si O Si Si O O O O Hf O O O O O O O O O Hf Hf O Hf Hf O O Hf O Hf O O O Hf O Hf Hf O O O O O O Hf Hf O O O Hf Hf O O Hf O Hf O O Hf O O O Hf O O O O Hf Hf O Hf O O O Hf O O O O Hf Hf O O O O Mo O O O O O O V Mo Mo O O Mo O O O O O O O Mo O Mo O O V O", "tags": "1000100110000110010010110010011010101111100110011111001110000100111100112212111222122212111221121121212122212211121212112222122111122211211121211111111111111111111111111111111", "positions_angstrom": [[6.382, 9.337, 10.053], [10.329, 9.98, 5.673], [3.38, 1.358, 6.376], [6.757, 5.049, 8.57], [10.411, 6.846, 11.607], [6.169, 8.656, 5.872], [4.841, 9.188, 8.055], [3.681, 7.172, 11.315], [5.903, 5.332, 13.627], [3.032, 5.545, 5.448], [8.821, 7.913, 5.749], [7.364, 7.682, 6.416], [7.902, 3.769, 6.601], [8.437, 7.776, 10.333], [2.896, 2.759, 10.537], [0.332, 0.782, 6.491], [10.494, 8.426, 7.781], [3.944, 2.117, 9.451], [10.331, 9.633, 8.87], [9.469, 2.91, 8.597], [8.94, 5.19, 10.224], [4.723, 3.605, 9.197], [6.073, 5.26, 10.962], [4.476, 0.631, 10.027], [10.488, 4.592, 6.893], [1.016, 7.548, 5.482], [9.851, 3.884, 9.862], [3.54, 8.05, 6.11], [9.413, 3.357, 7.036], [6.243, 6.174, 12.295], [1.078, 10.228, 15.53], [0.295, 0.471, 8.094], [2.089, 3.93, 12.714], [10.304, 8.426, 6.151], [5.062, 7.286, 12.192], [1.853, 0.997, 6.055], [0.808, 8.191, 11.546], [7.833, 6.471, 12.376], [5.827, 3.739, 13.406], [5.454, 0.49, 13.206], [3.251, 3.986, 11.593], [9.912, 2.078, 6.169], [6.963, 6.157, 6.112], [7.031, 2.898, 10.261], [0.794, 4.547, 9.382], [3.625, 4.202, 6.214], [1.872, 6.428, 7.613], [2.283, 7.687, 11.927], [7.688, 8.741, 9.333], [3.924, 8.342, 10.193], [6.148, 4.179, 9.775], [0.632, 9.121, 10.202], [3.558, 1.579, 7.983], [3.666, 2.724, 5.524], [8.894, 3.104, 16.66], [4.84, 9.566, 9.621], [4.626, 3.45, 12.339], [4.324, 0.111, 5.909], [2.386, 6.914, 6.129], [5.187, 4.408, 6.581], [7.48, 7.823, 8.015], [8.903, 6.512, 11.156], [4.714, 9.126, 6.454], [2.556, 3.998, 7.437], [7.929, 0.928, 11.959], [1.935, 2.948, 14.006], [7.968, 2.488, 11.541], [3.405, 5.543, 11.04], [6.7, 4.818, 6.958], [1.29, 4.928, 7.849], [9.428, 0.462, 14.059], [8.752, 9.936, 9.103], [6.363, 5.795, 25.488], [1.113, 8.549, 23.728], [1.241, 6.225, 21.355], [1.105, 5.821, 23.536], [6.37, 7.271, 21.652], [4.524, 10.492, 19.82], [2.792, 9.976, 13.391], [4.617, 8.551, 23.716], [4.616, 0.576, 23.531], [6.363, 0.545, 25.484], [4.518, 7.826, 20.025], [2.861, 5.796, 25.482], [9.866, 9.669, 24.025], [8.111, 1.832, 25.12], [7.768, 4.908, 19.733], [8.112, 7.081, 25.118], [0.927, 0.949, 21.463], [0.694, 4.527, 17.28], [10.206, 8.757, 18.018], [4.613, 1.834, 25.114], [4.612, 3.299, 23.725], [6.41, 8.709, 19.911], [6.273, 9.932, 21.796], [9.863, 8.234, 25.552], [2.964, 4.661, 21.918], [8.089, 0.459, 21.457], [6.361, 8.236, 25.54], [4.675, 1.104, 21.431], [4.613, 7.086, 25.109], [4.97, 5.184, 19.807], [6.361, 2.986, 25.549], [6.603, 1.947, 21.411], [1.109, 3.297, 23.725], [9.86, 5.792, 25.488], [8.119, 8.546, 23.727], [2.845, 8.905, 20.138], [9.858, 4.416, 24.018], [9.86, 2.984, 25.545], [1.243, 7.697, 19.93], [9.54, 1.911, 21.582], [8.111, 6.255, 21.427], [2.859, 4.417, 24.018], [9.88, 9.872, 21.864], [2.866, 8.235, 25.539], [4.625, 10.438, 17.659], [9.866, 0.543, 25.497], [0.811, 10.292, 17.638], [2.727, 9.655, 18.097], [2.86, 2.985, 25.545], [2.866, 9.668, 24.014], [8.118, 0.57, 23.54], [4.614, 5.821, 23.532], [9.927, 7.16, 21.525], [1.111, 1.832, 25.117], [2.867, 0.544, 25.482], [3.207, 1.903, 14.397], [2.806, 2.06, 21.861], [1.206, 2.491, 20.062], [8.102, 3.374, 21.098], [6.363, 4.417, 24.019], [8.109, 3.292, 23.725], [1.11, 7.083, 25.116], [3.869, 2.059, 17.095], [0.848, 10.328, 19.795], [8.11, 5.82, 23.536], [9.841, 8.635, 19.94], [9.571, 4.615, 21.812], [8.121, 9.972, 19.788], [1.108, 0.574, 23.536], [8.295, 2.276, 19.308], [6.369, 9.668, 24.014], [4.64, 6.299, 21.445], [4.437, 4.82, 17.193], [7.255, 3.2, 12.848], [2.867, 7.275, 21.777], [1.187, 1.562, 13.1], [7.971, 1.784, 17.617], [8.081, 7.528, 19.81], [4.317, 10.158, 15.648], [6.647, 4.618, 21.948], [6.597, 3.567, 17.589], [5.535, 3.166, 14.903], [0.893, 1.843, 17.438], [3.961, 0.328, 14.141], [4.167, 3.49, 16.128], [6.288, 5.019, 18.518], [2.76, 10.045, 21.802], [6.35, 1.072, 17.709], [2.652, 3.442, 20.425], [9.51, 2.938, 11.166], [7.284, 1.079, 15.234], [9.127, 0.526, 17.344], [0.294, 9.118, 12.78], [7.428, 9.147, 13.876], [4.143, 2.69, 19.854], [1.906, 4.978, 19.798], [7.288, 0.311, 13.694], [2.801, 4.086, 15.151], [0.585, 0.069, 13.86], [0.577, 3.065, 14.886], [6.614, 6.42, 17.656], [0.184, 3.181, 16.618], [5.844, 9.019, 18.051]]}, "structure_after_r2SCAN": {"cell_angstrom": [10.5, 10.5, 31.0], "elements": "O O Si O O O O Si O O O Si O O O Si O Si Si O O O O O O O Si O Si Si O O O Si O O Si O Si O Si O O O O Si O O Si O Si O O O O Si O O Si O O Si Si O O Si Si O Si Si O O O O Hf O O O O O O O O O Hf Hf O Hf Hf O O Hf O Hf O O O Hf O Hf Hf O O O O O O Hf Hf O O O Hf Hf O O Hf O Hf O O Hf O O O Hf O O O O Hf Hf O Hf O O O Hf O O O O Hf Hf O O O O Mo O O O O O O V Mo Mo O O Mo O O O O O O O Mo O Mo O O V O", "tags": "1000100110000110010010110010011010101111100110011111001110000100111100112212111222122212111221121121212122212211121212112222122111122211211121211111111111111111111111111111111", "positions_angstrom": [[6.385, 9.319, 10.053], [10.329, 9.98, 5.673], [3.38, 1.358, 6.376], [6.757, 5.049, 8.57], [10.43, 6.849, 11.596], [6.169, 8.656, 5.872], [4.841, 9.188, 8.055], [3.675, 7.184, 11.318], [5.918, 5.353, 13.622], [3.032, 5.545, 5.448], [8.821, 7.913, 5.749], [7.364, 7.682, 6.416], [7.902, 3.769, 6.601], [8.464, 7.774, 10.315], [2.902, 2.759, 10.534], [0.332, 0.782, 6.491], [10.494, 8.426, 7.781], [3.95, 2.117, 9.45], [10.331, 9.633, 8.87], [9.469, 2.91, 8.597], [8.95, 5.188, 10.23], [4.723, 3.605, 9.197], [6.064, 5.279, 10.955], [4.491, 0.633, 10.02], [10.488, 4.592, 6.893], [1.016, 7.548, 5.482], [9.846, 3.874, 9.87], [3.54, 8.05, 6.11], [9.413, 3.357, 7.036], [6.247, 6.193, 12.287], [0.918, 10.298, 15.547], [0.295, 0.471, 8.094], [2.029, 3.942, 12.669], [10.304, 8.426, 6.151], [5.054, 7.294, 12.197], [1.853, 0.997, 6.055], [0.806, 8.207, 11.556], [7.837, 6.482, 12.359], [5.797, 3.761, 13.422], [5.364, 0.46, 13.224], [3.226, 4.0, 11.586], [9.912, 2.078, 6.169], [6.963, 6.157, 6.112], [7.008, 2.909, 10.265], [0.795, 4.531, 9.38], [3.625, 4.202, 6.214], [1.872, 6.428, 7.613], [2.289, 7.726, 11.938], [7.695, 8.739, 9.331], [3.928, 8.338, 10.186], [6.138, 4.191, 9.775], [0.633, 9.133, 10.206], [3.558, 1.579, 7.983], [3.666, 2.724, 5.524], [8.684, 3.199, 16.613], [4.846, 9.563, 9.62], [4.594, 3.486, 12.355], [4.324, 0.111, 5.909], [2.386, 6.914, 6.129], [5.187, 4.408, 6.581], [7.48, 7.823, 8.015], [8.92, 6.517, 11.151], [4.714, 9.126, 6.454], [2.556, 3.998, 7.437], [7.832, 0.917, 11.929], [1.846, 2.965, 13.963], [7.926, 2.481, 11.546], [3.386, 5.56, 11.037], [6.7, 4.818, 6.958], [1.29, 4.928, 7.849], [9.336, 0.5, 13.97], [8.75, 9.939, 9.093], [6.004, 6.023, 25.512], [0.754, 8.777, 23.752], [0.897, 6.422, 21.376], [0.745, 6.05, 23.56], [6.014, 7.468, 21.671], [4.28, 10.652, 19.851], [2.676, 10.005, 13.438], [4.258, 8.779, 23.74], [4.256, 0.804, 23.555], [6.004, 0.773, 25.508], [4.17, 7.99, 20.043], [2.501, 6.025, 25.506], [9.506, 9.897, 24.049], [7.752, 2.06, 25.145], [7.439, 5.088, 19.755], [7.752, 7.309, 25.142], [0.569, 1.147, 21.473], [0.504, 4.644, 17.139], [9.927, 8.905, 18.023], [4.254, 2.062, 25.139], [4.252, 3.528, 23.75], [6.056, 8.898, 19.968], [5.936, 10.143, 21.85], [9.503, 8.462, 25.577], [2.61, 4.862, 21.939], [7.742, 0.649, 21.489], [6.001, 8.464, 25.564], [4.323, 1.31, 21.444], [4.253, 7.314, 25.134], [4.678, 5.382, 19.78], [6.001, 3.214, 25.573], [6.248, 2.15, 21.426], [0.749, 3.525, 23.749], [9.501, 6.02, 25.512], [7.76, 8.774, 23.752], [2.508, 9.082, 20.166], [9.499, 4.644, 24.042], [9.5, 3.212, 25.57], [0.91, 7.878, 19.951], [9.185, 2.114, 21.614], [7.764, 6.46, 21.442], [2.5, 4.645, 24.042], [9.535, 10.084, 21.884], [2.507, 8.464, 25.563], [4.38, 10.575, 17.69], [9.507, 0.772, 25.521], [0.552, 10.435, 17.642], [2.46, 9.823, 18.141], [2.501, 3.213, 25.569], [2.506, 9.896, 24.038], [7.759, 0.798, 23.564], [4.255, 6.049, 23.557], [9.582, 7.364, 21.534], [0.752, 2.06, 25.141], [2.508, 0.772, 25.506], [3.138, 1.942, 14.372], [2.441, 2.288, 21.913], [0.833, 2.667, 20.083], [7.75, 3.568, 21.133], [6.004, 4.645, 24.044], [7.75, 3.521, 23.749], [0.75, 7.311, 25.141], [3.682, 2.18, 17.087], [0.52, 10.509, 19.804], [7.751, 6.048, 23.56], [9.498, 8.82, 19.927], [9.21, 4.824, 21.847], [7.774, 10.158, 19.824], [0.749, 0.802, 23.56], [7.98, 2.467, 19.339], [6.01, 9.897, 24.038], [4.296, 6.464, 21.443], [4.234, 4.945, 17.169], [7.213, 3.182, 12.866], [2.526, 7.47, 21.799], [1.125, 1.58, 13.066], [7.738, 1.949, 17.643], [7.734, 7.715, 19.824], [4.168, 10.228, 15.689], [6.281, 4.834, 21.967], [6.367, 3.7, 17.593], [5.453, 3.232, 14.925], [0.719, 1.986, 17.4], [3.872, 0.352, 14.154], [4.045, 3.585, 16.113], [5.994, 5.173, 18.494], [2.433, 10.276, 21.804], [6.138, 1.183, 17.626], [2.29, 3.608, 20.461], [9.474, 2.929, 11.174], [7.215, 1.072, 15.212], [8.924, 0.696, 17.47], [0.257, 9.12, 12.788], [7.373, 9.139, 13.892], [3.792, 2.858, 19.88], [1.555, 5.15, 19.831], [7.222, 0.298, 13.68], [2.692, 4.128, 15.098], [0.504, 0.098, 13.845], [0.475, 3.084, 14.834], [6.36, 6.562, 17.638], [-0.014, 3.278, 16.537], [5.558, 9.138, 18.087]]}, "run_times": ["melt and quench of 2 cells with the learned potential PET-MAD, 64 runs (175 atoms): 3,344 to 6,126 s each on 4 vCPUs (AMD EPYC, Intel Xeon).", "r²SCAN relaxation, 128 runs (175 atoms): 108 to 1,922 s each on 16 vCPUs (AMD EPYC, Intel Xeon).", "HSE06 single point, 3 runs (175 atoms): 608 to 1,364 s each on 16 vCPUs (AMD EPYC, Intel Xeon)."]}